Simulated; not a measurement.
{"material": "amorphous SiO₂/largely crystalline HfO₂ with an oxide layer of 50% Ta and 50% Y, at 3.6×10¹⁴ cations/cm²", "family": "thinner and thicker dipole layers between amorphous silica and largely crystalline hafnia", "design": {"dopant": "Y", "codopant": "Ta", "share": 50, "cations": 4}, "added_cations_1e14_per_cm2": {"Ta": 1.81, "Y": 1.81}, "method": "Learned potentials made this structure. NEP89 quenched the two films, and PET-MAD relaxed them, and then, with every mass set to 25 u, melted the middle of the stack at 5000 K, held it at 3200 K for 4.5 ps, cooled it to 1400 K in 9 ps and then to 100 K, and relaxed it. r²SCAN at 500 eV (PAW, Γ point, dipole correction) then relaxed it for up to 12 steps, towards 0.12 eV/Å. Atoms tagged 0 stayed where the potentials put them, and those tagged 2 moved as one body. The undoped stacks' and crystalline oxides' values were calculated beforehand in the DFT code, with the same PAW files. A threshold shift is the vacuum step of a blank, which is the same stack with a layer of HfO₂, less this stack's. The blank's layer has as many cations as this one. What HSE06 adds to the blank is taken from a blank with eight. No cell was tested for whether bonds still join the silica to the hafnia.", "check_against_measurements": "At this dose the method failed its check. With La, Al and Y, mean shifts from the blank were 0.165 V off, where predicting no shift gives 0.166, though the three came out in the measured order. From the stack with no layer, which wasn't the check's zero, they were 0.05 V off. The measured values were interpolated or scaled from other doses, and the other elements and quantities are unchecked at this one. Measured with Ta alone, in other stacks: about +0.1 V from a cap of unknown dose (Sato et al., VLSI Symposium 2008). Measured with Y alone, in other stacks: −0.14 V for 0.1 nm of its oxide, and −0.22 V for 0.7 nm (Zheng et al., IEEE Transactions on Electron Devices, 2022).", "limits": "There is no silicon channel, gate metal or fixed charge, and the layer was put at the interface by hand. The potentials have no explicit long-range electrostatics. PET-MAD's energies favour large dipoles more than r²SCAN's do, so it probably exaggerates differences between layers. The slab's free faces can set its gap. The melt's height is fixed by an assumed volume for each oxide, which the added thickness mostly repeats.", "note": "This is one small glass. Its step scatters from glass to glass by 0.6 to 1.2 V, depending on the layer, so only the mean of many is a prediction. A state's shares are as the DFT code divides it among the atoms, and another division would give other shares.", "zero_of_the_shifts": "The blank only adds HfO₂ to HfO₂, which should shift nothing, yet its vacuum step lies 0.21 ± 0.05 V from that of the stack with no layer, for an unknown cause. So the zero of these shifts is unsure by about that much, and those from the blank were mostly more negative than the measured ones. This layer's mean shift is negative from the blank and positive from the stack with no layer, so the calculation doesn't show which way it moves a threshold.", "threshold_shift_of_all_cells_V": {"mean": -0.13, "standard_error": 0.082, "cells": 127, "mean_from_the_stack_with_no_layer": 0.084}, "r2SCAN": {"vacuum_step_hafnia_less_silica_eV": -0.155, "slab_gap_eV": 3.507, "highest_filled_state_shares": {"O": 0.94, "Si": 0.0, "Hf": 0.06, "Y": 0.0, "Ta": 0.0}, "lowest_empty_state_shares": {"O": 0.46, "Si": 0.0, "Hf": 0.54, "Y": 0.0, "Ta": 0.0}, "threshold_shift_V": -0.768, "largest_force_left_eV_per_angstrom": 0.08, "dopants": {"Ta": {"effective_coordination_number": 4.75, "oxygen_bond_angstrom": 1.93, "share_of_its_oxygens_on_Si": 0.18, "share_of_its_oxygens_on_Hf": 0.91}, "Y": {"effective_coordination_number": 5.63, "oxygen_bond_angstrom": 2.301, "share_of_its_oxygens_on_Si": 0.56, "share_of_its_oxygens_on_Hf": 0.67}}, "Si_O_Si_bridges": 41, "oxygens_on_one_Si": 14, "O_O_bonds": 0}, "structure_from_the_learned_potentials": {"cell_angstrom": [10.5, 10.5, 28.0], "elements": "O O Si Si Si O O O Si O O Si O O Si O Si O Si Si O O O O O Si O Si O O O O Si O Si Si O O Si O O O O Si O O O O O O Si O O Si O O O O O O Si O Si O Si Si O O O Si Si O O O O O O O Hf O O Hf O Hf O Hf Hf O Hf O Hf Hf O O Hf O O O Hf O O O O O O Hf O O Hf O O Hf O O Hf O Hf O Hf O Hf Hf Hf O Hf O Hf O O O Hf O O O O O O O O O Hf O O Hf O O Y O O O O Y Ta O Ta O", "tags": "111000111001100110111010000111100000001000100111101011110011111010111000221111211121221112211211222122211221112111112111122122111212121122111112111111111111", "positions_angstrom": [[4.4, 0.33, 10.709], [10.263, 1.264, 9.271], [3.592, 7.251, 12.458], [5.177, 0.056, 6.792], [10.236, 8.836, 7.178], [8.065, 0.122, 8.491], [3.395, 4.199, 11.954], [1.411, 0.28, 10.829], [7.875, 9.231, 12.018], [1.141, 4.42, 7.572], [4.697, 5.555, 5.611], [4.849, 4.925, 11.725], [8.874, 9.95, 10.921], [2.021, 5.082, 5.207], [1.091, 3.98, 6.005], [3.931, 8.804, 12.404], [5.075, 1.711, 14.333], [6.965, 6.523, 6.755], [9.348, 10.41, 9.433], [4.685, 3.921, 9.073], [1.358, 6.424, 9.438], [5.476, 10.496, 8.355], [8.168, 6.779, 9.184], [4.266, 1.364, 6.393], [8.49, 2.088, 6.762], [3.159, 6.142, 5.737], [2.283, 10.496, 5.421], [5.369, 1.052, 9.599], [4.546, 6.476, 11.383], [1.904, 2.671, 10.094], [7.713, 7.61, 11.676], [9.384, 10.019, 6.382], [2.674, 8.983, 5.935], [4.204, 9.258, 6.513], [2.622, 1.268, 6.405], [8.585, 3.684, 6.418], [8.774, 4.814, 7.599], [2.877, 6.382, 7.324], [1.411, 1.238, 9.473], [6.706, 0.15, 6.186], [2.934, 7.616, 5.053], [1.292, 8.655, 6.767], [1.569, 2.537, 12.704], [8.154, 0.487, 6.913], [1.854, 2.555, 5.827], [10.086, 7.015, 11.111], [3.246, 4.647, 9.176], [6.61, 1.878, 13.781], [5.529, 4.193, 10.449], [9.471, 7.399, 6.985], [0.606, 10.108, 15.953], [7.084, 4.106, 5.828], [8.271, 5.157, 11.398], [1.981, 3.516, 11.484], [6.665, 1.623, 10.36], [10.244, 0.399, 17.106], [10.009, 3.853, 5.572], [5.543, 4.683, 7.975], [4.418, 0.582, 13.359], [2.046, 7.081, 12.0], [1.024, 6.319, 11.02], [6.005, 4.718, 12.816], [4.794, 10.133, 12.116], [2.164, 1.002, 7.965], [8.58, 6.598, 10.716], [2.068, 5.464, 8.388], [0.927, 4.744, 11.382], [4.563, 2.335, 8.955], [4.865, 3.301, 18.416], [8.352, 6.4, 7.617], [6.032, 5.204, 6.501], [10.206, 9.215, 8.758], [9.398, 3.336, 21.302], [1.892, 10.197, 20.683], [9.529, 1.394, 19.192], [6.762, 5.571, 17.548], [10.484, 8.655, 15.55], [6.499, 8.417, 16.357], [3.335, 8.597, 21.132], [0.543, 0.493, 14.56], [7.773, 4.086, 19.51], [0.518, 0.902, 12.57], [9.977, 8.681, 22.947], [6.103, 3.403, 20.371], [1.923, 1.602, 22.608], [3.104, 1.56, 20.945], [8.274, 8.536, 15.286], [5.081, 5.524, 20.112], [3.14, 4.455, 14.89], [4.152, 3.379, 21.098], [8.71, 1.418, 21.098], [0.617, 0.051, 19.026], [0.223, 8.661, 18.797], [6.834, 4.753, 21.843], [5.968, 10.324, 20.085], [2.029, 10.099, 16.802], [9.789, 7.031, 21.061], [7.236, 7.744, 22.873], [5.96, 6.617, 21.922], [1.436, 6.855, 17.005], [9.903, 10.172, 20.807], [1.528, 3.553, 20.809], [2.004, 8.648, 22.762], [6.857, 2.151, 21.591], [6.37, 9.78, 12.026], [0.649, 6.923, 22.522], [1.746, 6.812, 20.823], [9.939, 4.944, 16.335], [7.131, 7.543, 18.159], [2.665, 5.417, 19.0], [1.916, 5.028, 22.831], [3.78, 1.94, 17.472], [3.922, 8.548, 15.535], [9.289, 1.764, 12.553], [8.154, 0.842, 17.789], [4.901, 1.33, 15.902], [8.743, 5.24, 21.063], [6.646, 7.138, 14.32], [8.482, 4.547, 17.702], [8.545, 9.426, 13.449], [0.874, 6.799, 18.942], [3.046, 5.173, 21.123], [0.535, 3.385, 22.503], [4.611, 10.492, 18.353], [8.406, 8.54, 21.468], [9.919, 1.42, 22.79], [3.61, 9.026, 17.534], [9.825, 5.469, 19.039], [4.881, 7.325, 17.686], [7.402, 10.334, 21.466], [4.461, 5.308, 18.225], [9.939, 5.211, 22.843], [8.047, 0.011, 15.914], [5.42, 8.388, 20.685], [7.49, 6.976, 20.284], [2.874, 8.303, 19.19], [3.965, 6.764, 22.183], [4.331, 0.021, 21.37], [4.258, 3.085, 14.11], [7.452, 9.483, 18.812], [7.794, 5.706, 13.373], [2.416, 1.454, 18.98], [2.766, 3.293, 16.433], [0.711, 10.27, 22.396], [3.938, 6.507, 13.88], [8.73, 7.365, 17.022], [8.572, 1.897, 14.744], [9.24, 6.801, 14.324], [8.232, 2.674, 16.878], [4.422, 5.437, 16.087], [8.312, 3.982, 13.97], [7.404, 2.933, 11.858], [0.226, 6.421, 15.602], [6.756, 1.494, 19.138], [5.132, 7.196, 15.535], [1.417, 5.49, 14.527]]}, "structure_after_r2SCAN": {"cell_angstrom": [10.5, 10.5, 28.0], "elements": "O O Si Si Si O O O Si O O Si O O Si O Si O Si Si O O O O O Si O Si O O O O Si O Si Si O O Si O O O O Si O O O O O O Si O O Si O O O O O O Si O Si O Si Si O O O Si Si O O O O O O O Hf O O Hf O Hf O Hf Hf O Hf O Hf Hf O O Hf O O O Hf O O O O O O Hf O O Hf O O Hf O O Hf O Hf O Hf O Hf Hf Hf O Hf O Hf O O O Hf O O O O O O O O O Hf O O Hf O O Y O O O O Y Ta O Ta O", "tags": "111000111001100110111010000111100000001000100111101011110011111010111000221111211121221112211211222122211221112111112111122122111212121122111112111111111111", "positions_angstrom": [[4.336, 0.397, 10.675], [10.26, 1.293, 9.202], [3.531, 7.281, 12.384], [5.177, 0.056, 6.792], [10.236, 8.836, 7.178], [8.065, 0.122, 8.491], [3.288, 4.218, 11.942], [1.351, 0.303, 10.81], [7.831, 9.322, 11.98], [1.141, 4.42, 7.572], [4.697, 5.555, 5.611], [4.745, 4.938, 11.717], [8.899, 10.032, 10.921], [2.021, 5.082, 5.207], [1.091, 3.98, 6.005], [3.902, 8.824, 12.307], [4.975, 1.742, 14.301], [6.965, 6.523, 6.755], [9.364, 10.436, 9.411], [4.667, 3.926, 9.063], [1.323, 6.433, 9.403], [5.476, 10.496, 8.355], [8.124, 6.792, 9.167], [4.266, 1.364, 6.393], [8.49, 2.088, 6.762], [3.159, 6.142, 5.737], [2.283, 10.496, 5.421], [5.341, 1.079, 9.576], [4.453, 6.473, 11.305], [1.881, 2.694, 10.062], [7.662, 7.717, 11.611], [9.384, 10.019, 6.382], [2.674, 8.983, 5.935], [4.204, 9.258, 6.513], [2.622, 1.268, 6.405], [8.585, 3.684, 6.418], [8.774, 4.814, 7.599], [2.877, 6.382, 7.324], [1.4, 1.252, 9.462], [6.706, 0.15, 6.186], [2.934, 7.616, 5.053], [1.292, 8.655, 6.767], [1.419, 2.535, 12.65], [8.154, 0.487, 6.913], [1.854, 2.555, 5.827], [10.029, 7.043, 11.076], [3.236, 4.656, 9.171], [6.505, 1.934, 13.747], [5.457, 4.17, 10.472], [9.471, 7.399, 6.985], [0.463, 10.182, 15.892], [7.084, 4.106, 5.828], [8.164, 5.231, 11.403], [1.885, 3.522, 11.463], [6.638, 1.65, 10.317], [10.082, 0.441, 17.047], [10.009, 3.853, 5.572], [5.543, 4.683, 7.975], [4.349, 0.583, 13.335], [1.977, 7.122, 11.942], [0.96, 6.338, 10.98], [5.892, 4.766, 12.818], [4.738, 10.177, 12.069], [2.164, 1.002, 7.965], [8.512, 6.653, 10.71], [2.068, 5.464, 8.388], [0.846, 4.762, 11.332], [4.544, 2.348, 8.895], [4.686, 3.363, 18.349], [8.352, 6.4, 7.617], [6.032, 5.204, 6.501], [10.206, 9.215, 8.758], [9.221, 3.413, 21.241], [1.716, 10.274, 20.622], [9.347, 1.461, 19.126], [6.654, 5.659, 17.439], [10.37, 8.727, 15.471], [6.333, 8.495, 16.313], [3.158, 8.674, 21.07], [0.362, 0.591, 14.511], [7.596, 4.161, 19.44], [0.341, 0.911, 12.512], [9.8, 8.758, 22.885], [5.924, 3.488, 20.316], [1.746, 1.679, 22.547], [2.927, 1.638, 20.884], [8.119, 8.608, 15.251], [4.909, 5.605, 20.037], [3.014, 4.477, 14.828], [3.975, 3.456, 21.036], [8.533, 1.495, 21.036], [0.447, 0.132, 18.977], [0.082, 8.741, 18.745], [6.657, 4.83, 21.781], [5.792, 10.404, 20.044], [1.902, 10.192, 16.701], [9.612, 7.108, 20.999], [7.059, 7.821, 22.812], [5.783, 6.694, 21.86], [1.3, 6.953, 16.943], [9.726, 10.249, 20.745], [1.351, 3.63, 20.747], [1.827, 8.726, 22.7], [6.668, 2.219, 21.518], [6.324, 9.864, 11.955], [0.473, 7.0, 22.46], [1.57, 6.89, 20.762], [9.802, 5.054, 16.292], [6.978, 7.619, 18.104], [2.492, 5.483, 18.93], [1.739, 5.105, 22.77], [3.625, 1.987, 17.413], [3.77, 8.58, 15.465], [9.163, 1.852, 12.503], [7.974, 0.9, 17.738], [4.785, 1.366, 15.866], [8.566, 5.318, 21.001], [6.534, 7.214, 14.287], [8.339, 4.597, 17.652], [8.488, 9.526, 13.411], [0.717, 6.876, 18.878], [2.87, 5.25, 21.061], [0.358, 3.462, 22.441], [4.43, 10.542, 18.288], [8.229, 8.617, 21.407], [9.742, 1.497, 22.728], [3.442, 9.078, 17.462], [9.66, 5.547, 18.989], [4.72, 7.374, 17.623], [7.226, 10.411, 21.404], [4.278, 5.368, 18.164], [9.762, 5.288, 22.782], [7.885, 0.072, 15.862], [5.243, 8.466, 20.623], [7.312, 7.055, 20.221], [2.712, 8.371, 19.12], [3.788, 6.841, 22.122], [4.154, 0.098, 21.308], [4.14, 3.1, 14.057], [7.288, 9.551, 18.776], [7.675, 5.752, 13.37], [2.247, 1.527, 18.911], [2.611, 3.322, 16.346], [0.534, 10.347, 22.334], [3.852, 6.546, 13.808], [8.588, 7.517, 16.979], [8.477, 1.952, 14.722], [9.113, 6.877, 14.273], [8.106, 2.728, 16.825], [4.273, 5.477, 16.029], [8.196, 4.039, 13.974], [7.3, 2.987, 11.844], [0.116, 6.5, 15.53], [6.573, 1.562, 19.069], [4.993, 7.246, 15.492], [1.303, 5.548, 14.47]]}, "run_times": ["melt and quench of 2 cells with the learned potential PET-MAD, 64 runs (156 atoms): 2,221 to 5,518 s each on 4 vCPUs (AMD EPYC, Intel Xeon).", "r²SCAN relaxation, 127 runs (156 atoms): 96 to 543 s each on 16 vCPUs (AMD EPYC, Intel Xeon).", "HSE06 single point, 4 runs (156 atoms): 345 to 803 s each on 16 vCPUs (AMD EPYC, Intel Xeon)."]}